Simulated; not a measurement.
{"formula": "TlErP2Se6", "space_group": "P2_1", "property": "dielectric response", "method": {"name": "r²SCAN perturbation theory for the field, and r²SCAN+rVV10 finite displacements for the vibrations, at 0 K", "program": "our DFT code", "known_error": "In our tests against measurements, in r²SCAN, electronic permittivities of main-group and closed-shell compounds were typically 4% too high (65 crystals), and static ones under 20 were 4% off (85, mostly measured at room temperature), but no tested crystal had 4f in the core without being an oxide."}, "notes": ["The indices and the reflectance, at normal incidence, hold well below the gap and above the vibrations, and the polarisability is by Clausius and Mossotti's relation. A single permittivity is a mean over directions, and the single index and the reflectance follow from the mean electronic permittivity. The principal indices are listed lowest first, and the birefringence is their spread.", "Tensors have x along a and y in the plane of a and b, and a Born tensor is that of the atom at its site's listed position, with a row for each direction of the field. An element's sites are numbered in the structure's order.", "The listed frequencies are harmonic, at Γ and transverse, with each degenerate set given once. Stability away from Γ wasn't calculated.", "The static permittivity is for a cell that keeps its shape, so it leaves out any part from a piezoelectric strain.", "The values leave out spin–orbit coupling.", "The remaining notes are on the crystal's structure and ground state.", "Er is calculated as trivalent, with its 4f electrons held in the core, so their moment and levels are left out. Its PAW file is pslibrary's, regenerated with an added f projector that was set by agreement with VASP.", "The gap in r²SCAN+rVV10 is typically 20 to 30% too narrow, by our tests.", "The ground state's values with spin–orbit coupling are our DFT code's without it, plus the changes that VASP finds in r²SCAN, since our DFT code can't add it with our PAW files that hold 4f electrons in the core."], "values": {"static_permittivity": 12.5, "electronic_permittivity": 7.55, "ionic_permittivity": 4.98, "refractive_index": 2.75, "principal_refractive_indices": [2.728, 2.739, 2.778], "birefringence": 0.051, "reflectance_below_the_gap": 0.218, "electronic_polarisability_Å3_per_formula_unit": 42.0, "static_permittivity_tensor": [[13.3, 0, 0.7], [0, 11.9, 0], [0.7, 0, 12.5]], "electronic_permittivity_tensor": [[7.5, 0, 0.11], [0, 7.5, 0], [0.11, 0, 7.66]], "born_charges_e": [{"site": "Tl", "mean": 2.15, "tensor": [[2.22, 0.01, 0.27], [0.09, 2.01, -0.02], [0.11, 0.33, 2.24]]}, {"site": "Er", "mean": 3.53, "tensor": [[3.76, 0.25, 0.19], [0.33, 3.64, 0.34], [-0.14, 0.6, 3.19]]}, {"site": "P1", "mean": 1.73, "tensor": [[2.6, -0.56, 0.36], [-0.41, 1.69, 0.42], [0.36, -0.04, 0.91]]}, {"site": "P2", "mean": 2.02, "tensor": [[1.43, -0.33, 0.03], [-0.6, 1.66, 0.7], [0.33, 0.55, 2.98]]}, {"site": "Se1", "mean": -1.66, "tensor": [[-1.77, 0.13, 0.2], [0.25, -1.37, -0.2], [0.05, -0.37, -1.85]]}, {"site": "Se2", "mean": -1.5, "tensor": [[-1.11, 0.34, -0.5], [0.41, -1.71, -0.14], [-0.45, 0.13, -1.67]]}, {"site": "Se3", "mean": -1.36, "tensor": [[-2.01, -0.41, -0.04], [-0.48, -1.33, 0.28], [0.05, 0.13, -0.72]]}, {"site": "Se4", "mean": -1.79, "tensor": [[-1.67, -0.14, 0.31], [-0.18, -1.27, -0.66], [0.21, -0.78, -2.43]]}, {"site": "Se5", "mean": -1.66, "tensor": [[-1.84, 0.35, -0.4], [0.45, -2.01, 0.41], [-0.26, 0.23, -1.12]]}, {"site": "Se6", "mean": -1.47, "tensor": [[-1.59, -0.45, -0.43], [-0.23, -1.3, 0.08], [-0.26, -0.13, -1.52]]}], "infrared_active_frequencies_cm-1": [34, 35, 37, 42, 44, 51, 64, 65, 67, 68, 72, 75, 77, 81, 86, 87, 90, 92, 98, 98, 100, 103, 106, 111, 111, 116, 118, 123, 124, 128, 134, 139, 143, 148, 151, 153, 156, 159, 164, 168, 168, 182, 186, 220, 223, 293, 294, 426, 429, 434, 438, 449, 453, 473, 477, 501, 506], "permittivity_that_each_adds": [0.11, 0.24, 0.0, 0.18, 0.07, 0.67, 0.09, 0.49, 0.1, 0.0, 0.0, 0.05, 0.08, 0.39, 0.41, 0.01, 0.02, 0.06, 0.05, 0.05, 0.03, 0.11, 0.02, 0.17, 0.34, 0.13, 0.03, 0.01, 0.03, 0.0, 0.03, 0.02, 0.16, 0.0, 0.01, 0.08, 0.01, 0.04, 0.04, 0.06, 0.0, 0.07, 0.1, 0.01, 0.01, 0.05, 0.03, 0.12, 0.02, 0.02, 0.02, 0.01, 0.0, 0.0, 0.03, 0.07, 0.03], "other_optical_frequencies_cm-1": [], "highest_polar_longitudinal_frequency_cm-1": 509}, "structure": {"cell": {"a": 6.729, "b": 7.481, "c": 10.188, "beta": 90.87}, "sites": [["Tl", "2a", 0.1787, 0, 0.491], ["Er", "2a", 0.2853, 0.776, 0.9981], ["P", "2a", 0.186, 0.2858, 0.8233], ["P", "2a", 0.3142, 0.5068, 0.7028], ["Se", "2a", 0.094, 0.6905, 0.2587], ["Se", "2a", 0.1011, 0.7204, 0.7315], ["Se", "2a", 0.1248, 0.4136, 0.0157], ["Se", "2a", 0.354, 0.4113, 0.5077], ["Se", "2a", 0.4261, 0.084, 0.8309], ["Se", "2a", 0.4262, 0.0868, 0.171]], "relaxed_in": "r²SCAN+rVV10", "starting_structure": "a calculated one from the Materials Project"}, "ground_state": {"method": "r²SCAN+rVV10", "program": "our DFT code", "energy_above_hull_meV_per_atom": 0, "magnetic_order_without_4f_moments": "none"}, "notes_on_the_results": {"notes": ["Of the 4.98 that the ions add to the mean permittivity, 0.67 comes from the vibration at 51 cm⁻¹ (kinetic energy 71% Tl and 22% Se), 0.49 from that at 65 cm⁻¹ (66% Se and 17% Er) and 0.41 from that at 86 cm⁻¹ (64% Se and 29% Er). The lowest vibration that adds 0.1 or more is at 34 cm⁻¹ (76% Tl and 20% Se), and adds 0.11. The polar vibrations' mean frequency, weighted by what each adds and taken over inverse squares, is 67 cm⁻¹.", "The lowest optical vibration's kinetic energy is 76% Tl and 20% Se, and the highest one's 85% P and 15% Se."]}, "run_times": {"this_property": ["Our DFT code, r²SCAN+rVV10 finite-difference Γ-point phonons with their ground state (20 atoms, 36 k-points): 41 min on 16 vCPUs (Intel Xeon).", "Our DFT code, r²SCAN DFPT permittivity and Born charges with their ground state (20 atoms, 36 k-points, 4×4×4 k-mesh for the field's response in a reduced basis): 11 min on 16 vCPUs (Intel Xeon).", "Together these used 14 vCPU-hours."]}}